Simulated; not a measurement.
{"formula": "Cu2ScS3", "space_group": "C2/m", "property": "band gap", "method": {"name": "HSE06, without phonons or spin–orbit coupling", "program": "dft", "known_error": "In our tests HSE06 closed several narrow gaps, of up to 0.3 eV, and an optical one of 0.75 eV. A zero can also be false where the real crystal has a lower symmetry."}, "notes": ["The calculation keeps the crystal's symmetry, so it could miss a gap that needs orbitals or charges to order, or atoms to pair."], "structure": {"cell": {"a": 18.622, "b": 3.682, "c": 6.506, "beta": 95.14}, "sites": [["Cu", "4i", 0.0412, 0, 0.1874], ["Cu", "4i", 0.2966, 0, 0.5554], ["Sc", "4i", 0.3446, 0, 0.9711], ["S", "4i", 0.0825, 0, 0.8567], ["S", "4i", 0.2431, 0, 0.2294], ["S", "4i", 0.4149, 0, 0.647]], "relaxed_in": "r²SCAN", "starting_structure": "a calculated one from the Alexandria database"}, "values": {"band_gap_eV": 0.0}, "ground_state": {"method": "r²SCAN", "program": "dft", "energy_above_hull_meV_per_atom": 91, "band_gap_eV": 0.0, "magnetic_order": "none"}, "run_times": {"this_property": ["HSE06 single point with band energies (12 atoms, 80 k-points, bands at 7 k-points): 24 s on 16 vCPUs (AMD EPYC).", "HSE06 single point (12 atoms, 80 k-points): 19 s on 16 vCPUs (AMD EPYC).", "Together these used 11 vCPU-minutes."]}}